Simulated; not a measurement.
{"formula": "LaSeF", "space_group": "P6_3/mmc", "property": "surface energy and band edges", "of": {"face": "(1 0 -1 1)", "termination": "half a plane of Se, with F at 0.28 Å beneath it as cut"}, "method": {"name": "r²SCAN on a slab, with HSE06 for the band edges that are marked so", "program": "dft", "known_error": "In our tests on ten faces, ionisation energies were on average 0.4 eV off in HSE06 and 0.8 in r²SCAN, and up to 1.1 and 1.7 too low (MgO), and seven faces' affinities 0.3 and 0.4 eV off on average, and up to 0.9 and 1.2; the surface energy is untested."}, "notes": ["The band edges are the crystal's own, and leave out the face's states in the gap.", "The cut leaves half of one plane on each side, and a face that ends in a whole plane can have very different values.", "The cut breaks 13.1 La–Se (3.19 Å) and 5.2 La–F (2.44 Å) bonds per nm², for the two new faces together.", "The slab is bare and stoichiometric. A learned potential (PET-OMat) chose its cut and starting positions, from which r²SCAN relaxed it, with its middle held. A reconstruction may have been missed.", "The remaining notes are on the crystal's structure and ground state.", "The gap in r²SCAN is typically 20 to 30% too narrow, by our tests."], "caution": "Some of these results are doubtful; see the notes after them.", "structure": {"cell": {"a": 4.223, "c": 8.247}, "sites": [["La", "2c", "1/3", "2/3", 0.25], ["Se", "2a", 0, 0, 0], ["F", "2d", "1/3", "2/3", 0.75]], "relaxed_in": "r²SCAN", "starting_structure": "a calculated one from the Materials Project", "slab": {"atoms": 84, "thickness_A": 23.4, "surface_cell": {"a": 8.45, "b": 9.27, "gamma": 76.8}}}, "values": {"surface_energy_J_per_m2": 0.69, "ionisation_energy_eV": 6.08, "electron_affinity_eV": 3.94, "ionisation_energy_hse06_eV": 6.42, "electron_affinity_hse06_eV": 3.79, "gap_at_face_eV": 1.95, "filled_surface_states_above_valence_top_eV": 0.2, "tensile_surface_stress_averaged_over_directions_N_per_m": 1.9, "outer_atoms_move_out_from_slab_middle_A": {"Se": -0.19}}, "ground_state": {"method": "r²SCAN", "program": "dft", "energy_above_hull_meV_per_atom": 0, "magnetic_order": "none"}, "notes_on_the_results": {"notes": ["Relaxing moves F atoms by up to 1.6 Å, so the values are of a face that has rearranged, and may no longer end as it was cut.", "The remaining notes are on the crystal's structure and ground state.", "Only estimates put some other structures of this formula higher, so one may still be lower. They rest partly on a stored DFT result in the DFT code's r²SCAN+D4, shifted by a fit to the scale of the DFT code's r²SCAN, and partly on structures that a learned potential relaxed, and DFT didn't."]}, "run_times": {"this_property": ["The learned potential PET-OMat, first guess at the structure, which DFT may not use (6 atoms): 14 s on 4 vCPUs (AMD EPYC).", "The learned potential PET-OMat, screening and relaxations of candidate slabs, 3 runs (at most 128 atoms): from 29 s (1 face) to 5.5 min (13 faces) on 16 vCPUs (AMD EPYC), summing to 7.0 min.", "r²SCAN relaxation in a fixed cell, 8 runs (cell with vacuum): from 13 s (24 atoms, 12 k-points, 4 steps) to 66 s (60 atoms, 4 k-points, 7 steps) on 16 vCPUs, summing to 5.0 min.", "r²SCAN single point, 10 runs: from 6 s (6 atoms, 105 k-points) to 87 s (36 atoms, 15 k-points, cell with vacuum) on 4 vCPUs (AMD EPYC), summing to 5.4 min.", "r²SCAN single point, 5 runs (cell with vacuum): from 17 s (36 atoms, 15 k-points) to 65 s (84 atoms, 9 k-points) on 16 vCPUs (AMD EPYC), summing to 2.9 min.", "r²SCAN single point with band energies, 4 runs (cell with vacuum): from 39 s (36 atoms, 15 k-points, bands at 26 k-points) to 3.0 min (84 atoms, 9 k-points, bands at 17 k-points) on 16 vCPUs (AMD EPYC), summing to 5.9 min.", "r²SCAN single point with band energies, 2 runs (6 atoms, bands at 1 k-point): 5 s (108 k-points) and 5 s (75 k-points) on 4 vCPUs (AMD EPYC).", "HSE06 single point (6 atoms, 108 k-points): 13 s on 16 vCPUs (AMD EPYC).", "HSE06 single point, 3 runs (24 atoms, 6 k-points, cell with vacuum): 7.2 to 11 min each on 16 vCPUs, summing to 29 min.", "HSE06 single point (60 atoms, 4 k-points, cell with vacuum): 3.1 h on 32 vCPUs (AMD EPYC).", "Together these used 113 vCPU-hours.", "These runs were for 4 cuts of its faces together."]}}